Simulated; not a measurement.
{"formula": "TiNbO4", "space_group": "P2_1/c", "property": "a calculation that gave no result", "of": {"calculation": "magnetocrystalline anisotropy", "settings": {"functional": "r2SCAN", "self-consistent": false}}, "method": {"name": "magnetocrystalline anisotropy, for the crystal as relaxed in r²SCAN+U (U = 1.4 eV on Ti)", "program": "dft"}, "notes": ["The remaining notes are on the crystal's structure and ground state.", "r²SCAN+U can choose the wrong magnetic order, or give one to a crystal that really has none.", "A U can give moments to a compound with one d electron that really has none, as it does the metal SrVO₃, and VO₂, whose ions really pair."], "caution": "The crystal's structure or ground state is in some doubt; see the notes after the results.", "structure": {"cell": {"a": 5.616, "b": 4.728, "c": 5.652, "beta": 114.12}, "sites": [["Ti", "2a", 0, 0, 0], ["Nb", "2d", 0.5, 0, 0.5], ["O", "4e", 0.162, 0.1981, 0.3648], ["O", "4e", 0.3574, 0.7073, 0.665]], "relaxed_in": "r²SCAN+U (U = 1.4 eV on Ti)", "starting_structure": "a calculated one from the Alexandria database"}, "ground_state": {"method": "r²SCAN+U", "program": "dft", "energy_above_hull_meV_per_atom": 6, "magnetic_order": "antiferromagnetic"}, "notes_on_the_results": {"notes": ["The anisotropy is not settled, since r²SCAN loses the gap that the crystal has in its ground state; and since the spins' response to spin–orbit coupling could not be solved in second variation. The finest k-mesh has 150 points, with a smearing of 0.1 eV.", "The remaining notes are on the crystal's structure and ground state.", "The crystal lies 6 meV per atom above another structure of this formula, one from Alexandria in space group C2/m."]}, "run_times": {"this_calculation": ["r²SCAN single point with force-theorem magnetic anisotropy, stopped by an error (24 atoms, 64 k-points, spin-polarised): 58 s on 16 vCPUs (AMD EPYC).", "r²SCAN single point, 2 runs (24 atoms, spin-polarised): 39 s (64 k-points) and 59 s (150 k-points) on 16 vCPUs (AMD EPYC).", "pymatgen, Ewald sums of magnetic dipoles: 1 s on 4 vCPUs (AMD EPYC).", "Together these used 42 vCPU-minutes."]}}